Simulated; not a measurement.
{"formula": "CsAsSe2", "space_group": "Pbca", "property": "relaxed structure and formation energy", "method": {"name": "r²SCAN+rVV10", "program": "dft"}, "notes": ["A learned potential took the relaxation's first steps, and DFT finished it. No distortion of lower symmetry was looked for, except any that an order of spins or orbitals brings, so the crystal may be unstable against one.", "The hull is built from a list of measured and predicted phases of these elements, in the same method. Most of those were relaxed by a learned potential and then loosely by DFT, which in a few left the potential's cell as it was.", "A label such as Se1 counts that element's sites, in the structure's order.", "The formation energy is relative to bcc Cs, grey As and trigonal Se.", "A real form can lie above another if it is made at high pressure or temperature. DFT can also misrank two forms, as r²SCAN puts rutile above anatase, and hcp Co above bcc.", "The gap in r²SCAN+rVV10 is typically 20 to 30% too narrow, by our tests."], "caution": "Some of these results are doubtful; see the notes after them.", "structure": {"cell": {"a": 6.806, "b": 9.651, "c": 16.533}, "sites": [["Cs", "8c", 0.1352, 0.1953, 0.0767], ["As", "8c", 0.2379, 0.0294, 0.2847], ["Se", "8c", 0.0155, 0.6323, 0.7153], ["Se", "8c", 0.1353, 0.029, 0.4184]], "relaxed_in": "r²SCAN+rVV10", "before_relaxation": {"source": "a measured one from the Crystallography Open Database", "space_group": "Pbca", "cell": {"a": 6.755, "b": 9.689, "c": 16.645}, "sites": [["Cs", "8c", 0.1403, 0.1983, 0.077], ["As", "8c", 0.2366, 0.0307, 0.2851], ["Se", "8c", 0.0145, 0.6289, 0.7074], ["Se", "8c", 0.1389, 0.0277, 0.4177]]}}, "values": {"formation_energy_eV_per_atom": -0.756, "energy_above_hull_meV_per_atom": 7, "cohesive_energy_eV_per_atom": 3.07, "band_gap_eV": 1.55, "gap_is_direct": false, "least_direct_gap_eV": 1.7, "density_g_per_cm3": 4.47, "volume_Å3_per_atom": 33.94, "magnetic_order": "none", "dimensions_of_bonding": 3, "is_polar": false, "nearest_neighbours_Å": {"As–Se": 2.32, "Cs–Se": 3.7}, "neighbours": {"Cs": "8 Se at 3.70 to 3.99 Å and 2 As at 3.86 and 3.89 Å", "As": "3 Se (1 at 2.32, 1 at 2.45 and 1 at 2.46 Å) and 2 Cs at 3.86 and 3.89 Å", "Se1": "2 As at 2.45 and 2.46 Å (94° apart) and 3 Cs (1 at 3.70, 1 at 3.95 and 1 at 3.99 Å)", "Se2": "1 As at 2.32 Å and 5 Cs at 3.71 to 3.76 Å"}, "lowest_mixture_of_other_formulas": [{"formula": "CsAs2Se3", "space_group": "Pnma", "share_of_atoms": 0.6, "formation_energy_eV_per_atom": -0.564, "structure_is_from": "the Materials Project"}, {"formula": "Cs3AsSe4", "space_group": "Pnma", "share_of_atoms": 0.4, "formation_energy_eV_per_atom": -1.036, "structure_is_from": "the Materials Project"}], "energy_above_that_mixture_meV_per_atom": -4}, "measured": ["Measured at an unlisted temperature: a = 6.755 Å, b = 9.689 Å and c = 16.645 Å (Sheldrick and Häusler, Zeitschrift für anorganische und allgemeine Chemie 561, 139, 1988; COD 1540957). The relaxed volume is 0.3% smaller. In the measured cell, the relaxed fractional coordinates put every atom within 0.14 Å of its measured place.", "Measured: volume 34.04 Å³/atom (diffraction)."], "notes_on_the_results": {"notes": ["Through its 3 Se, As shares corners with 2 As (As–Se–As 94°). That count leaves out Cs.", "The crystal lies 7 meV per atom above another structure of this formula, a measured one (COD 2208447) in space group P2_1/c. That structure has a formation energy of −0.763 eV per atom and 33.5 Å³ per atom, and is listed with 32 atoms in its primitive cell. On its own mesh of k-points, that structure's gap is 1.8 eV in r²SCAN+rVV10.", "The relaxed crystal is itself among the listed phases, one from the Materials Project, and the Materials Project or the COD lists a sample in its space group.", "No moments survive from a start with parallel spins.", "The band gap is indirect, from Γ to a point near k = (0.27, 0, 0). At their nearest, the two edges' k-points lie 0.25 Å⁻¹ apart. The least direct gap lies at a point near k = (0.17, 0, 0). Here k is in the reciprocal axes of the conventional cell."], "on_the_method": {"known_error": "On compounds with a large volume per atom in our tests, it missed measured formation enthalpies by 0.06 eV per atom and volumes by 1.7% on average. Its competing phases and elements may have used any of our builds. Put on one zero, their energies agreed within 0.13 meV per atom in nine of ten, but about one magnetic run in fifty ended in another state."}}, "run_times": {"relaxation_and_ground_state": ["The learned potential PET-MAD, first guess at the structure, which DFT may not use (32 atoms): 18 s on 4 vCPUs (AMD EPYC).", "r²SCAN+rVV10 single point, 2 runs (32 atoms): 13 s (12 k-points, spin-polarised) and 20 s (40 k-points) on 16 vCPUs (AMD EPYC).", "r²SCAN+rVV10 relaxation (32 atoms, 12 k-points, 10 steps): 49 s on 16 vCPUs (AMD EPYC).", "r²SCAN+rVV10 single point with band energies, 2 runs (32 atoms, 12 k-points): 27 s (bands at 18 k-points) and 31 s (bands at 39 k-points) on 16 vCPUs (AMD EPYC).", "Together these used 39 vCPU-minutes."]}}